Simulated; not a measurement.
{"subject": "Diffusion of one Ir adatom on monolayer MoSe₂", "series": ["Adatoms on monolayer MoSe₂, in which the adatom changes", "Ir adatoms on free-standing monolayers, in which the monolayer changes"], "substrate": "The cell has Mo₁₆Se₃₂ and one adatom, in 13.22 × 13.22 Å at 60°, and is 18.8 Å high. The sheet is free-standing, with no atom held, and its unstrained r²SCAN+rVV10 lattice constant is 3.304 Å. The clean slab was relaxed in each semilocal method, also from one random shake, which found nothing lower by over 0.02 eV.", "method": {"r²SCAN+rVV10": "Plane-wave PAW in the DFT code, with a cutoff of 570 eV (the middle of a smooth one), 2 × 2 k-points centred on Γ, Gaussian smearing of 0.01 eV extrapolated to zero, and a dipole correction. Spin is collinear, with a free moment. Each site and saddle is converged to 0.03 eV/Å on DFT's own forces, and each saddle's DFT curvature along its path is negative or nearly zero, unless a doubt says otherwise. Forces had an SCF tolerance of 1e-6 eV an atom, which is looser than the default. Each energy had the default, and the program's search for lower electronic states.", "rev-vdW-DF2": "Converged in the same way at its own lattice constant (-0.0%), with a cutoff of 420 eV. Its points began at r²SCAN+rVV10's, and it had no search of its own for other sites or paths.", "PBEsol": "Converged in the same way at its own lattice constant (-1.1%), with a cutoff of 420 eV. Its points began at r²SCAN+rVV10's, and it had no search of its own for other sites or paths.", "HSE06+D3(BJ)": "Single points on r²SCAN+rVV10's structures, at 420 eV, with the search for lower electronic states. D3 has its published weights, under which its coefficients can jump along a path, so the barriers are HSE06's without it. Only each route's highest saddle was repeated.", "search": "The learned potential PET-MAD-S v1.6.0, corrected to this case's 43 r²SCAN+rVV10 points, proposed the structures. From 7 unlike places it found 3 sites and traced 2 paths between sites. Exchange with the surface's atoms isn't covered. Every energy here is DFT's, but which sites a saddle joins, and the stability of each point in other directions, rest on that corrected potential.", "left_out": "The energies have no zero-point or thermal part, and no spin–orbit coupling. The cell is neutral, and the surface has no defects but those named."}, "known_errors": ["Against 87 measured barriers on flat faces, mostly of metals, r²SCAN+rVV10's median error is 26% (0.08 eV), more often too high than too low, which misses our mark of 20%. Between cases that share an adatom or a substrate and differ by over 0.1 eV, it has the right order in 169 of 186 pairs, with a mean error of 47% of the mean difference. The measurements have errors too, and those of different laboratories sometimes differ severalfold. Only 9 of them aren't on metals (Ge(001), Si(001), TiO2(110), graphene), and there the median error is 31% (0.09 eV), or 26% in PBEsol.", "Against 26 measured adsorption energies of metal atoms, nearly all on metals, r²SCAN+rVV10's median error is 26% (0.53 eV; always guessing the measured median gives 15%), and it binds too strongly in 21. That misses our mark of 10%.", "A harder search from other starts, begun on another potential, was made for 10 random cases of this sort. It changed 1 of 8 barriers by over 0.03 eV (+0.03 eV), and 1 more had a value in only one of the searches. Rearranged structures are only met by chance, and it met one over 0.1 eV below the usual search's lowest in none of those cases. In one its lowest site was 0.4 eV (15%) higher.", "In 5 random cases on sheets, a wider cell changed barriers by a mean of 0.01 eV (2% of their mean size) and at most 0.02 eV, and adsorption energies by a mean of 0.03 eV (1% of their mean size) and at most 0.08 eV. In 1 case the larger cell gave no barrier."], "meanings": "An adsorption energy is from the clean slab and the free atom, and is negative where the atom binds. A barrier for hopping is the highest saddle on the lowest route that was found from the adatom's lowest site to a copy of it, less that site's energy. A structure counts as rearranged, and not as a site, if an atom of the slab has left its place, or if the adatom lies over 2 Å below where it would touch the slab from above (by covalent radii).", "energies_eV": {"barrier for hopping, in the easiest direction": {"r²SCAN+rVV10": 1.179, "rev-vdW-DF2": 1.121, "PBEsol": 1.254, "HSE06": 1.088}, "adsorption energy": {"r²SCAN+rVV10": -2.888, "rev-vdW-DF2": -3.157, "PBEsol": -3.756, "HSE06+D3(BJ)": -2.852}}, "agreement_between_methods": ["The barrier for hopping spans 0.166 eV among these 4 methods, or 14% of their mean size.", "The adsorption energy spans 0.904 eV among these 4 methods, or 29% of their mean size.", "They agree on the sign of each energy that more than one of them gives."], "rates_per_second": {"about": "At 25, 100, 250 and 400 °C, for crossing one copy of that saddle from the site that its barrier counts from, by transition-state theory with no tunnelling or recrossing. Every method takes r²SCAN+rVV10's prefactors, which treat the adatom alone, on a held slab, as a quantum harmonic oscillator. The prefactors haven't been checked against measurements, and an error of 0.1 eV in a barrier changes a rate 49-fold at 25 °C and 5.6-fold at 400 °C.", "hopping, in the easiest direction": {"prefactor": "9.0e12, 8.9e12, 8.8e12, 8.8e12 (from vibrations of 3.8, 3.9 and 4.2 THz at the site, and 1.9 and 3.7 THz across the saddle)", "r²SCAN+rVV10": "1.1e-7, 1.1e-3, 3.9e1, 1.3e4", "rev-vdW-DF2": "1.0e-6, 6.5e-3, 1.4e2, 3.6e4", "PBEsol": "5.7e-9, 1.0e-4, 7.3e0, 3.6e3", "HSE06": "3.7e-6, 1.8e-2, 2.9e2, 6.3e4", "fastest_over_slowest": "6.4e2, 1.7e2, 40, 17"}}, "routes_in_r²SCAN+rVV10": {"barrier for hopping, in the easiest direction": "Routes of this height span the whole plane. On the corrected potential one of them has 2 moves, of 1.9 and 1.9 Å, and advances by (-1.7, -2.9) Å."}, "sites_and_saddles_in_r²SCAN+rVV10": {"lowest site": {"place": "the site above Mo", "nearest_neighbours_A": "2 Se at 2.33, 1 Se at 2.34, 1 Mo at 2.72", "height_over_the_clean_slab's_outermost_atom_A": 1.14, "most_displaced_atom_of_the_slab": "Se, by 0.24 Å", "adatom's_Bader_charge_e": -0.07, "adatom's_Hirshfeld_moment_muB": 0.56, "cell's_moment_muB": 1.0, "highest_filled_and_lowest_empty_level_at_the_sampled_k_points_from_the_vacuum_eV": {"r²SCAN+rVV10": [-4.99, -4.67], "HSE06+D3(BJ)": [-5.2, -4.27]}, "atoms_around_the_adatom_A": "Ir 0.00 0.00 0.00; Se 0.05 -2.11 -1.00; Se 1.85 1.02 -1.00; Se -1.81 1.05 -1.04; Mo 0.00 0.00 -2.72; Se -3.30 -1.91 -1.13; Se 0.01 3.82 -1.13; Se 3.35 -1.93 -1.13"}, "saddle of the hop": {"energy_over_the_lowest_site_eV": 1.179, "place": "0.5 Å from a hexagon's centre", "nearest_neighbours_A": "1 Se at 2.35, 1 Se at 2.36", "height_over_the_clean_slab's_outermost_atom_A": 1.66, "most_displaced_atom_of_the_slab": "Se, by 0.08 Å", "adatom's_Bader_charge_e": -0.03, "adatom's_Hirshfeld_moment_muB": 0.74, "cell's_moment_muB": 1.0, "highest_filled_and_lowest_empty_level_at_the_sampled_k_points_from_the_vacuum_eV": {"r²SCAN+rVV10": [-4.72, -4.25], "HSE06+D3(BJ)": [-4.86, -3.95]}, "adatom's_rough_share_of_the_motion_along_the_path": 0.88, "atoms_around_the_adatom_A": "Ir 0.00 0.00 0.00; Se -1.19 -1.13 -1.69; Se 0.39 1.61 -1.68; Se 2.03 -1.16 -1.63; Mo -1.27 0.75 -3.39; Se -2.89 1.68 -1.68; Mo 0.43 -2.13 -3.34; Mo 2.07 0.71 -3.34"}, "other site 1": {"energy_over_the_lowest_site_eV": 1.047, "place": "a hexagon's centre", "nearest_neighbours_A": "1 Se at 2.40, 2 Se at 2.46", "height_over_the_clean_slab's_outermost_atom_A": 1.6, "most_displaced_atom_of_the_slab": "Se, by 0.06 Å", "adatom's_Bader_charge_e": 0.0, "adatom's_Hirshfeld_moment_muB": 0.7, "cell's_moment_muB": 1.0, "highest_filled_and_lowest_empty_level_at_the_sampled_k_points_from_the_vacuum_eV": {"r²SCAN+rVV10": [-4.93, -4.23]}, "atoms_around_the_adatom_A": "Ir 0.00 0.00 0.00; Se -1.58 -0.91 -1.56; Se 0.06 1.89 -1.57; Se 1.67 -0.89 -1.57; Mo 0.05 -1.88 -3.27; Mo -1.61 0.99 -3.27; Mo 1.72 0.99 -3.27; Se 0.05 -3.78 -1.59; Se -3.24 1.93 -1.59; Se 3.36 1.94 -1.60"}, "other site 2": {"energy_over_the_lowest_site_eV": 1.164, "place": "the site above Se", "nearest_neighbours_A": "1 Se at 2.21", "height_over_the_clean_slab's_outermost_atom_A": 2.13, "most_displaced_atom_of_the_slab": "Se, by 0.08 Å", "adatom's_Bader_charge_e": -0.14, "adatom's_Hirshfeld_moment_muB": 1.08, "cell's_moment_muB": 1.0, "highest_filled_and_lowest_empty_level_at_the_sampled_k_points_from_the_vacuum_eV": {"r²SCAN+rVV10": [-4.94, -3.86]}, "atoms_around_the_adatom_A": "Ir 0.00 0.00 0.00; Se 0.00 0.00 -2.21; Se -3.30 -0.01 -2.13; Se -1.65 2.86 -2.12; Se -1.65 -2.86 -2.12; Se 1.66 -2.86 -2.12; Se 1.65 2.86 -2.12; Se 3.31 0.00 -2.12"}}, "clean_surface": {"band_edges_on_a_Γ_centred_3x3_mesh_from_the_vacuum_eV": {"r²SCAN+rVV10": [-5.58, -4.01], "HSE06+D3(BJ)": [-5.72, -3.81]}, "the_same_at_the_k_points_of_the_adatom's_runs,_which_can_miss_the_edges": {"r²SCAN+rVV10": [-5.69, -3.86], "HSE06+D3(BJ)": [-5.86, -3.64]}}, "free_atom": {"moment_muB": {"r²SCAN+rVV10": 3.0, "rev-vdW-DF2": 3.0, "PBEsol": 3.0, "HSE06+D3(BJ)": 3.0}}, "run_times": ["r²SCAN+rVV10 scan of a sheet's lattice constant in the DFT code (3 atoms): 17 s on 8 vCPUs (AMD EPYC).", "r²SCAN+rVV10 relaxation of a clean slab (48 atoms): 177 s on 16 vCPUs (AMD EPYC).", "search for sites and paths on the learned potential PET-MAD-S v1.6.0 (49 atoms): 81 s on 8 vCPUs (AMD EPYC).", "r²SCAN+rVV10 single points that steer the search in the DFT code, 5 runs (49 atoms): 18 to 27 s each on one H100.", "search for sites and paths on the learned potential PET-MAD-S v1.6.0, corrected to the DFT points so far, 3 runs (49 atoms): 129 to 225 s each on 8 vCPUs (AMD EPYC).", "r²SCAN+rVV10 points that settle a minimum, and its search for lower states, in the DFT code, 3 runs (49 atoms): 39 to 113 s each on one H100.", "r²SCAN+rVV10 points that settle a saddle, and its search for lower states, in the DFT code (49 atoms): 47 s on one H100.", "r²SCAN+rVV10 single point of a clean slab, with the search for lower states, in the DFT code (48 atoms): 445 s on 16 vCPUs (Intel Xeon 6975P-C).", "r²SCAN+rVV10 states of a free atom in the DFT code (1 atoms): 242 s on 8 vCPUs (AMD EPYC).", "r²SCAN+rVV10 single point of a clean slab, for its band edges, in the DFT code (48 atoms): 9 s on one H200.", "r²SCAN+rVV10 single points for the adatom's vibrations in the DFT code, 2 runs (49 atoms): 27 to 28 s each on one H100.", "rev-vdW-DF2 scan of a sheet's lattice constant in the DFT code (3 atoms): 22 s on 8 vCPUs (AMD EPYC).", "rev-vdW-DF2 relaxation of a clean slab, 2 runs (48 atoms): 13 to 74 s each on 16 vCPUs (AMD EPYC).", "rev-vdW-DF2 single point of a clean slab, with the search for lower states, in the DFT code (48 atoms): 49 s on 16 vCPUs (AMD EPYC).", "rev-vdW-DF2 states of a free atom in the DFT code (1 atoms): 164 s on 8 vCPUs (AMD EPYC).", "rev-vdW-DF2 points that settle a minimum, and its search for lower states, in the DFT code (49 atoms): 50 s on one H100.", "rev-vdW-DF2 points that settle a saddle, and its search for lower states, in the DFT code (49 atoms): 73 s on one H100.", "PBEsol scan of a sheet's lattice constant in the DFT code (3 atoms): 14 s on 8 vCPUs (AMD EPYC).", "PBEsol relaxation of a clean slab, 2 runs (48 atoms): 9 to 67 s each on 16 vCPUs (AMD EPYC).", "PBEsol single point of a clean slab, with the search for lower states, in the DFT code (48 atoms): 39 s on 16 vCPUs (AMD EPYC).", "PBEsol states of a free atom in the DFT code (1 atoms): 30 s on 8 vCPUs (AMD EPYC).", "PBEsol points that settle a minimum, and its search for lower states, in the DFT code (49 atoms): 51 s on one H100.", "PBEsol points that settle a saddle, and its search for lower states, in the DFT code (49 atoms): 36 s on one H100.", "HSE06+D3(BJ) single point of a clean slab, with the search for lower states, in the DFT code (48 atoms): 41 s on one H200.", "HSE06+D3(BJ) states of a free atom in the DFT code (1 atoms): 198 s on 8 vCPUs (AMD EPYC).", "HSE06+D3(BJ) single point of a clean slab, for its band edges, in the DFT code (48 atoms): 15 s on one H200.", "HSE06+D3(BJ) single points, with the search for lower states, in the DFT code (49 atoms): 111 s on one H100."]}